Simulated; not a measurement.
{"formula": "KLuBeS3", "space_group": "Cmcm", "property": "orbital make-up of the electronic states", "method": {"name": "r²SCAN, with Löwdin's projections of the states", "program": "our DFT code", "known_error": "In our tests on 61 crystals, our DFT code and VASP agreed within 0.05 eV on a centre and 1 point on a share nine times in ten, but another choice of orbitals often changes a share by 10 to 60% of itself, and typically moves a centre by 0.1 eV, or by 0.3 for an early metal's d and 0.7 for a metal's p."}, "notes": ["Our DFT code projects the states on free atoms' orbitals, made orthogonal by Löwdin's method, and our own script averages over energy, so counts and shares are approximate.", "A shell's centre is the mean energy of the middle 80% of its filled states, over all its element's atoms, and its marks are the means around their 10% and 90% points. Its count includes its share of the bonds, so a formally empty shell has one too.", "Energies are from the valence-band top, and states are counted down to −12 eV, or −17 for K 3p, Lu 5d and S 3p. A shell may have gaps between its marks, so its centre is a mean and needn't be a level. Weight in a distant band can pull a mark far out, and the centre too.", "The shares of the highest filled and the lowest empty state are means over any states that are degenerate with them. Those within 0.3 eV can differ, since a flatter band nearby can outweigh that state.", "The rest of the states lies in shells that aren't named, such as most elements' outer s, or in no orbital, as between the atoms. Most metals' empty p shells aren't projected on, so their neighbours' counts and shares take in part of that weight.", "The d shell of Lu is wide enough to take in part of the neighbours' states, so its weight in the filled states can be too high.", "r²SCAN puts Lu's filled 4f levels too high, so their centre is too shallow.", "These states are calculated without spin–orbit coupling, which would split Lu 4f.", "The remaining notes are on the crystal's structure and ground state.", "The gap in r²SCAN is typically 20 to 30% too narrow, by our tests."], "structure": {"cell": {"a": 3.797, "b": 14.034, "c": 10.196}, "sites": [["K", "4c", 0, 0.2586, 0.25], ["Lu", "4a", 0, 0, 0], ["Be", "4c", 0, 0.5397, 0.25], ["S", "4c", 0, 0.9461, 0.25], ["S", "8f", 0, 0.3808, 0.5777]], "relaxed_in": "r²SCAN", "starting_structure": "a calculated one from the Open Quantum Materials Database"}, "values": {"filled_shells": {"K 3p": {"electrons_per_atom": 6.0, "centre_eV": -13.01, "lower_mark_eV": -13.2, "upper_mark_eV": -12.6}, "Lu 5d": {"electrons_per_atom": 1.9, "centre_eV": null, "lower_mark_eV": null, "upper_mark_eV": -1.2}, "Lu 4f": {"electrons_per_atom": 14.0, "centre_eV": -3.57, "lower_mark_eV": -3.7, "upper_mark_eV": -3.5}, "S 3p": {"electrons_per_atom": 4.8, "centre_eV": -1.99, "lower_mark_eV": -3.8, "upper_mark_eV": -0.6}}, "shares_within_0.3_eV_of_the_valence_band_top_percent": {"S 3p": 95, "Lu 4f": 2, "Lu 5d": 1, "the rest": 2}, "shares_within_0.3_eV_of_the_conduction_band_bottom_percent": {"Lu 5d": 62, "S 3p": 11, "the rest": 27}, "shares_of_the_highest_filled_state_percent": {"S 3p": 97, "Lu 4f": 2, "the rest": 1}, "shares_of_the_lowest_empty_state_percent": {"Lu 5d": 61, "S 3p": 9, "the rest": 30}}, "ground_state": {"method": "r²SCAN", "program": "our DFT code", "energy_above_hull_meV_per_atom": 43, "magnetic_order": "none"}, "notes_on_the_results": {"notes": ["Part of Lu 5d lies far down, among the s bands, which pull its lower mark down to −11.8 eV, and can pull its centre too, which comes out at −3.82 eV, so neither is given as a value.", "The highest energy at which K 3p holds most of the states is −12.83 eV, with no empty range between that and the next filled states."]}, "run_times": {"this_property": ["Our DFT code, r²SCAN single point with density of states (12 atoms, 147 k-points, 1,350-point k-mesh for the density of states): 41 s on 16 vCPUs (Intel Xeon)."]}}